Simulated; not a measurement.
{"fragment": "Ni(iPr-dad)", "formula": "NiC8H16N2", "abbreviations": {"iPr-dad": "1,4-diisopropyl-1,4-diazabutadiene, C8H16N2"}, "face": "Ni(111)", "about": "Part of a network of reactions for the thermal atomic layer deposition of Ni on itself. The slab was cut from the crystal at rev-vdW-DF2's lattice (a = 3.497 Å), and is 6.1 Å thick, with its lowest 50% of atoms held. It's a magnet in rev-vdW-DF2, with up to 0.7 μB on an atom, and the learned potentials that proposed its structures take no spin. In rev-vdW-DF2's tests of this slab with Cl, CO and an adatom, a finer k-mesh than the energies' moved an energy of adsorption by up to 0.01 eV (0.8%), a wider cell (where the site was the same) by 0.007 eV (0.4%), and more held layers by 0.01 eV (0.6%), where the percentages are of those energies' mean size. r²SCAN+rVV10 makes the clean slab a stronger magnet than rev-vdW-DF2 does (0.81 μB an atom against 0.65), and can stand apart on it: counted from CH₄ and H₂, it puts a C atom 0.48 eV higher, against at most 0.13 on the pure metals without spin.", "method": "Plane-wave PAW DFT. rev-vdW-DF2 made the structures and vibrations, from starts that learned potentials proposed, and r²SCAN+rVV10, optB88-vdW and RPBE are single points on those structures. optB88-vdW is close kin to rev-vdW-DF2, so their agreement shows little, and RPBE has no dispersion, so it binds large fragments too weakly. A star marks what is adsorbed. Each fragment is alone in its cell on a clean face, where a film that grows is crowded and rough. Energies are electronic, with no zero-point energy unless they say so. The slab is Ni100, with its lowest 50 atoms held, in a cell of 1.32 nm² by 25 Å, with a dipole correction. Its k-mesh is 2×2 shifted for structures and 2×2 shifted for energies, which are extrapolated from a Gaussian smearing of 0.2 eV. Each energy had a search for lower electronic states. rev-vdW-DF2's also tested for a magnet, and the other methods have spin only where it found one. Free molecules and solids were relaxed in rev-vdW-DF2 too, in cells and meshes of their own, and each method has one cutoff for them and the slab. Atoms count as bonded within 1.22 times the sum of their covalent radii plus 0.1 Å, and hollows of different stacking aren't told apart. Wavenumbers are with the slab held still, so by the reduced mass the stretch of a bond to one of its atoms is too low, by up to about half where that atom is much the lighter.", "search": "The learned potential PET-MAD relaxed 112 starts, which were made by docking it at random sites. It then tried 96 changes to the lowest. Another learned potential relaxed 144 more starts. DFT relaxed 4 of the proposed structures.", "known_errors": ["Against 9 binding energies of H, O and small molecules on Ru, Rh and Ir, derived from measurements, the mean absolute error was 0.33 eV (29% of the mean size) in rev-vdW-DF2, 0.49 (43%) in r²SCAN+rVV10, 0.33 (29%) in optB88-vdW and 0.29 (25%) in RPBE. In rev-vdW-DF2, all of them were too strong. RPBE's error is mostly that of NH₃ and two alkanes, which it binds too weakly or not at all. In rev-vdW-DF2, 7 differences between them of over 0.2 eV (0.61 on average) were 25% off, and 100% had the right sign. So rev-vdW-DF2 missed our pass mark (0.2 eV and 25%, with differences under 50% off and 85% right in sign). Trends between faces are barely tested. No measured case had a halogen, a precursor or a large ligand, or was on Mo or a compound.", "In all 26 whole reactions that were checked against tabulated enthalpies (of metal halides, carbonyls and RuO₄), all four methods put the way from the gaseous precursor to the film too far uphill, by a mean 1.6 to 1.9 eV a molecule (47% to 57% of the mean size). Their spread doesn't show this error, and how it's shared among the steps is unknown.", "A random 75 early fragments were searched again, about three times as hard and from another seed. In rev-vdW-DF2 that found a state over 0.1 eV lower (3% of a mean formation energy) in 6 of them, by at most 0.8 eV. The larger ones among them had had about 50 to 65 starts on PET-MAD, where later ones have 112."], "first_starts_that_became_something_else_on_PET-MAD": {"Ni(CH3CH(CH3)NCHCNCH(CH3)CH3)* + H*": 6, "Ni(CH3CH(CH3)NCCNCH(CH3)CH3)* + 2 H*": 4, "NiH(CH3CH(CH3)NCHCNCH(CH3)CH3)*": 2}, "formation_energy_eV": {"reaction": "Ni(solid) + 8 CH4(g) + 2 NH3(g) → Ni(iPr-dad)* + 11 H2(g)", "rev-vdW-DF2": 6.41, "r²SCAN+rVV10": 7.21, "optB88-vdW": 6.18, "RPBE": 10.04, "range": "3.86 eV, 52% of their mean size (1.03 eV without RPBE)", "signs": "agree"}, "in_rev-vdW-DF2": {"bonded": "Ni to 4 Ni; N to 1 Ni; C to 1 Ni", "bonds_to_the_slab_Å": {"Ni1–Ni(s)": [2.26, 2.34, 2.7, 2.72], "N12–Ni(s)": [1.9], "C13–Ni(s)": [2.02]}, "own_bonds_Å": {"C2–C6": 1.52, "C6–C8": 1.53, "Ni1–N12": 1.94, "C6–N12": 1.5, "N12–C13": 1.45, "C13–C15": 1.45, "Ni1–N17": 1.91, "C15–N17": 1.32, "N17–C18": 1.46, "C18–C20": 1.52, "C18–C24": 1.52}, "bader_charge_e": -0.02, "bader_charges_e": {"Ni1": 0.46, "C2": 0.01, "C6": 0.32, "C8": 0.01, "N12": -0.93, "C13": 0.18, "C15": 0.53, "N17": -1.1, "C18": 0.34, "C20": 0.03, "C24": 0.01}, "work_function_eV": {"clean": 5.34, "with_it": 4.17}, "d_band_centre_of_the_bonded_atoms_when_clean_eV": -1.46, "moment_of_the_cell_μB": {"clean": 64.57, "with_it": 63.71}, "largest_move_of_a_slab_atom_Å": 0.21, "wavenumbers_cm-1": "51 62 68 75 90 95 112 141 167 188 209 224 233 238 256 258 272 296 328 374 390 395 458 474 525 554 585 704 772 818 850 863 890 899 902 925 934 958 999 1058 1079 1088 1114 1128 1144 1158 1247 1259 1275 1288 1297 1317 1339 1347 1356 1364 1396 1414 1419 1425 1430 1432 1441 1455 1483 2574 2864 2872 2883 2928 2934 2945 2965 2972 2991 2999 3000 3007 3012 3017 3044", "poses_and_their_eV_above_it_on_the_structures_mesh": [["Ni to 4 Ni; N to 1 Ni; C to 1 Ni", 0.0], ["Ni to 4 Ni; C to 1 Ni; N to 1 Ni", 0.0], ["Ni to 3 Ni; C to 1 Ni; N to 1 Ni", 0.07], ["Ni to 3 Ni; N to 1 Ni; C to 2 Ni; C to 1 Ni; N to 2 Ni", 0.14]], "structure_Å": "Ni1 0.00 0.00 1.82; C2 0.74 -2.62 3.30; H3 0.81 -3.24 4.20; H4 0.71 -3.30 2.42; H5 -0.21 -2.07 3.33; C6 1.93 -1.68 3.20; H7 1.93 -1.02 4.09; C8 3.25 -2.45 3.18; H9 3.38 -3.00 4.13; H10 3.24 -3.20 2.36; H11 4.12 -1.80 3.04; N12 1.78 -0.75 2.05; C13 2.64 0.42 2.10; H14 3.64 0.24 2.53; C15 1.95 1.59 2.61; H16 2.53 2.49 2.87; N17 0.65 1.52 2.79; C18 -0.16 2.69 3.13; H19 -0.51 3.10 2.14; C20 -1.40 2.24 3.89; H21 -2.09 3.09 4.03; H22 -1.93 1.45 3.34; H23 -1.12 1.85 4.89; C24 0.60 3.81 3.83; H25 -0.10 4.62 4.08; H26 1.38 4.25 3.18; H27 1.07 3.45 4.76; Ni(s) -0.72 -1.27 -0.02; Ni(s) -1.88 0.90 0.07; Ni(s) 1.79 -1.24 0.21; Ni(s) 0.55 0.99 -0.14; Ni(s) 3.03 0.92 0.18"}, "run_times": ["a search for a fragment's poses with the learned potential PET-MAD (127 atoms): 1,393 s on 16 vCPUs (AMD EPYC).", "relaxations with a learned potential, and not DFT (127 atoms): 19 s on one shared H100.", "rev-vdW-DF2 relaxation of a slab, 5 runs (100 to 127 atoms): 535 to 1,410 s each on 16 vCPUs (AMD EPYC, Intel Xeon).", "rev-vdW-DF2 single point on a slab, with a search for lower electronic states, 4 runs (100 to 127 atoms): 339 to 577 s each on 16 vCPUs (AMD EPYC, Intel Xeon).", "r²SCAN+rVV10 single point on a slab, with a search for lower electronic states, 2 runs (100 to 127 atoms): 732 to 1,747 s each on 16 vCPUs (Intel Xeon).", "optB88-vdW single point on a slab, with a search for lower electronic states, 2 runs (100 to 127 atoms): 526 to 1,156 s each on 16 vCPUs (Intel Xeon).", "RPBE single point on a slab, with a search for lower electronic states, 2 runs (100 to 127 atoms): 351 to 389 s each on 16 vCPUs (Intel Xeon).", "rev-vdW-DF2 force constants of an adsorbate by finite differences in the DFT code, 5 runs (127 atoms): 1,880 to 4,510 s each on 16 vCPUs (Intel Xeon)."]}